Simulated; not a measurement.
{"formula": "CaBe2As2", "space_group": "P-3m1", "property": "Bader charges", "method": {"name": "r²SCAN, with Bader's analysis of the density", "program": "our DFT code", "known_error": "In our tests on over 100 crystals, our DFT code's and VASP's mean charges of an element differed by 0.01 e in the median, and by about 0.3 e at most, in perchlorates, where our DFT code's match a calculation with all the electrons."}, "notes": ["A Bader charge is not an oxidation state: in a salt it's usually smaller, and in an alloy it also counts how the atoms share the space.", "Our own script averages the atoms' charges, and gives any maximum of the density on a bond between two like atoms of a non-metal or metalloid to those atoms."], "values": {"mean_charges_e": {"Ca": 1.42, "Be": 1.57, "As": -2.28}, "mean_basin_volumes_Å3": {"Ca": 13.3, "Be": 2.8, "As": 34.7}}, "structure": {"cell": {"a": 3.873, "c": 6.788}, "sites": [["Ca", "1a", 0, 0, 0], ["Be", "2d", "1/3", "2/3", 0.3766], ["As", "2d", "1/3", "2/3", 0.7193]], "relaxed_in": "r²SCAN", "starting_structure": "a calculated one from the Materials Project"}, "ground_state": {"method": "r²SCAN", "program": "our DFT code", "energy_above_hull_meV_per_atom": 0, "magnetic_order": "none"}, "notes_on_the_results": {"notes": ["The remaining notes are on the crystal's structure and ground state.", "At its size, the gap in r²SCAN is typically 20 to 40% too narrow, by our tests, and can be under half the real one."]}, "run_times": {"this_property": ["Our DFT code, r²SCAN single point with Bader charges (5 atoms, 450 k-points): 5 s on 4 vCPUs (AMD EPYC)."]}}